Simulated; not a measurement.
{"film": "Mo", "face": "Mo(110)", "precursor": "MoOCl4", "co_reactants": ["O2", "H2"], "about": "A calculated cycle of thermal atomic layer deposition (ALD), in growth on one face of the film itself, so it says nothing of nucleation on another material. Its values are calculated, and use a measurement only where they say so. The precursor and the process may never have been tried, and volatility wasn't calculated. * marks an adsorbed species, (g) a gas and (s) a solid. Formulas show which atoms are joined, and no multiple bonds.", "caveat": "In rev-vdW-DF2's tests of this slab with Cl, CO and an adatom, a finer k-mesh than the energies' moved an energy of adsorption by up to 0.03 eV (1.5%), a wider cell (where the site was the same) by 0.02 eV (0.8%), and more held layers by 0.02 eV (0.9%), where the percentages are of those energies' mean size.", "series": ["Thermal ALD on Mo(110) with O2 and then H2, in which the metal's precursor changes", "Thermal ALD on Mo(110) from MoOCl4, in which the co-reactant changes", "Thermal ALD from MoOCl4 and O2 and then H2, in which the film or its face changes"], "conditions": "MoOCl4 at 10 Pa for 2 s, then O2 at 100 Pa for 10 s, then H2 at 100 Pa for 10 s, each followed by 5 s in vacuum.", "method": {"slab": "The slab was cut from the crystal at rev-vdW-DF2's lattice (a = 3.149 Å), and is 6.7 Å thick, with its lowest 50% of atoms held.", "dft": "Plane-wave PAW DFT in our DFT code. Each adsorbed fragment and each step was calculated alone on a slab about 11 to 14 Å wide. Learned potentials proposed poses and paths, and rev-vdW-DF2 gave the structures and the adsorbates' harmonic vibrations. r²SCAN+rVV10, optB88-vdW and RPBE are single points on those. optB88-vdW is close kin to rev-vdW-DF2, so their agreement shows little. RPBE has no dispersion, and can leave a molecule unbound on those structures, which acts as a false barrier to its landing, so its kinetics means little for bulky precursors.", "network": "The steps were listed by rule: the loss of each ligand, the scissions of small fragments, chosen transfers of H and of ligands, and the ways to volatile products. A step outside that list may be faster. A metal complex or silane that any of our cycles doses is taken only in the pose in which it lands, even where a step makes it on the face. Some have a form that is lower by 0.2 to about 2 eV, so such a step can be far too slow.", "rates": "Harmonic transition-state theory, on the adsorbates' own modes less a saddle's lowest, with those under 50 cm⁻¹ raised to that, and ideal gases with their full entropy. There's no tunnelling, and equivalent paths count once. Diffusion and a molecule's landing in its adsorbed state are assumed to have no barrier. An atom joins or leaves a solid, with no barrier, as a bare adatom. On a flat face a lone one usually lies well above the solid, so the last ligand may leave more easily at a real step or island. A metal atom can also do so with one of the face's O, as at a kink, and in a further run with one halogen. Either can give etching, which may or may not be real. Where DFT's layers of a compound film's own elements, or of Al or Zn, gather into islands, atoms also pass straight between those and the solids, which can speed etching as well as growth, though a step's values are a lone adatom's. Other atoms first have to leave theirs.", "simulation": "Our own mean-field rate equations, with 15 sites a nm² and nothing fitted to measurements, ran from the clean face for up to 100 cycles. Residues can go on building up for thousands, so even a growth that isn't marked as still changing may later fall, or stop. By-products never return, one with a metal, Si or B but no C or H leaves no faster than its vapour pressure in that functional allows (where it isn't also a reactant, and the calculated solids and 100 Pa of O2 can make it up; RPBE's is often many powers of ten above the others', and can give false etching), and the face keeps its structure. In a cycle, residues stay on top and block the face, and a solid that their chemical potentials favour is only noted. The precursor was also run by itself, on the steps that all its cycles on this face share, and once more with its metal's carbides, nitrides, oxides and phosphides free to grow and one atomic layer of the film within reach. Any carbon of its own can also become graphite, with no barrier, in a third such run, and in no other. In those three its own O, and its N except on a nitride, are crowded as its other fragments are. No other solid has a surface of its own, so the model can miss the growth of an oxide that ends a real window. The cycles ended sooner only where they repeated exactly, or were very slow to integrate. Any others are marked as still changing if their deposit varied by over 5% plus 0.005 atoms a nm² in the last 30, unless they swing. A swing's mean can depend on the time steps. Bare foreign adatoms that are under 1e-20 a site name no solid, unless the face also holds islands of them, or bare carbon chains.", "crowding": "A fragment's binding weakens as in DFT's layers of it, or of one with the same two or more atoms other than H, and steeply beyond the densest, which a small cell can make too sharp for a large ligand. Any other, and NH3, is raised by the layer's spreading pressure times its van der Waals footprint, and if it's volatile by at most its binding. Any attraction in DFT's layers is left out, unless single atoms gather into islands. A gas with a calculated vapour pressure counts as volatile above 1e-4 Pa, a sharp switch that can itself start or stop the growth. Only this cycle's own layers lend their curves, so another cycle on this face may crowd the same fragment differently. A molecule that may lie on top of the layer takes almost no room, so one that evaporates slowly can pile up past a layer. A metal complex's saddle is raised as its reactants are, and any other by the mean of its two sides. There are no hydrogen bonds between unlike species, so NH3 and H2O are hindered too much. In 5678 of our rev-vdW-DF2 calculations of a fragment or a saddle in a layer of another, made after this rule was chosen, the mean rise was 0.52 eV, and 0.80 eV by this rule, whose mean error was 0.50 eV (77% of the rises' mean size). 40% of those layers were of O, CO, Cl or F, and 75% on pure metals. A full layer can jam, since a step's products need their whole size in it, which can give a false lack of growth. Growth can be very sensitive to those sizes: making one residue 7% smaller cut one cycle's a hundredfold, and giving fragments that differ only in H their own sizes, in place of one, moved some onsets by over 200 K, in several functionals alike. The model also assumes that H crowds only H, that bare metal atoms crowd only each other, that a co-reactant's own O, N, halogen, Si, B, Al or Zn species crowd only each other (but for O beside a halide or oxide precursor), and that all the rest crowd each other. In DFT's layers those groups do crowd each other. The assumption stands in for a real layer's defects and for reactions on top of it, so the groups' amounts can add up to more than a real face holds. One further run has a single group."}, "checks_against_measurements": ["This model missed our pass mark against published processes (70% of each outcome right, and temperatures within 50 K, better than guessing their median and 75% in order). So did an earlier version, whose cases guided its changes. It ran at its own doses, on flat faces, and is fitted to no case, but wasn't built blind to any. Growth counted, self-limited or not, at any temperature that the paper tried, unless one foreign solid stayed favoured. The figures are rev-vdW-DF2's. Its new cases are too few for a pass. Of 6 processes that grew the metal, it grew it in 3, but all of those are just old cases with one more dose. In 6 that grew an oxide or a nitride, it grew no metal, but nothing else either. For 7 precursors, its temperatures of decomposition were a mean 219 K from the published ones (42% of the absolute temperature; +162 K with its sign), or 120 K (23%; +40 K) if their carbon can become graphite, against 85 K for guessing their median. Many of the published ones are only upper bounds, and one is disputed. On the old cases, which are no test of the changes, it grew the metal in 19 of the 24 that did (RPBE in 4, and rev-vdW-DF2 in 2 if every adsorbate crowds every other), and wrongly in 3 of the 11 that didn't. It was off by 78 K (16%; +58 K) in 18 lowest reported temperatures of growth, against 47 K for guessing, and by 267 K (50%; +255 K) in 8 of decomposition, or 126 K (24%; +37 K) with graphite, against 86 K. Temperatures outside 50 to 650 °C count as those ends, and without graphite 9 of the 15 precursors didn't decompose below 650 °C. Most of the processes that grew the metal burn the ligands of Ru, Rh or Ir, and none confirms the model's growth from a chloride, or of a silicide or an aluminide.", "Against the tabulated enthalpies of 26 whole reactions of 12 precursors (halides, carbonyls and RuO₄), for each molecule of precursor, the mean absolute error was 1.57 eV (47% of the mean size) in rev-vdW-DF2, 1.59 (47%) in r²SCAN+rVV10, 1.94 (57%) in optB88-vdW and 1.76 (52%) in RPBE. Every one was too far uphill in every method, so the methods' spread doesn't show this error. VASP repeated three of them in all but RPBE, and was a further 0.05 to 0.36 eV uphill (2% to 13% of the error). In rev-vdW-DF2, 93 differences between them of over 0.3 eV (5.1 on average) were 15% off, and 95% had the right sign. So rev-vdW-DF2 missed our pass mark (0.5 eV and 15%). For 3 that burn two precursors' ligands, the mean absolute error was 5.53 eV (8.9% of the mean size) in rev-vdW-DF2, 4.46 (7.1%) in r²SCAN+rVV10, 5.67 (9.1%) in optB88-vdW and 4.88 (7.8%) in RPBE. So rev-vdW-DF2 missed our pass mark (the same).", "Against 15 barriers of small molecules on Ru, Rh, Ir and NiAl, derived from measurements (three are those of functionals that match molecular beams, one of them RPBE), the mean absolute error was 0.41 eV (46% of the mean size) in rev-vdW-DF2, 0.50 (55%) in r²SCAN+rVV10, 0.35 (39%) in optB88-vdW and 0.16 (18%) in RPBE. On average rev-vdW-DF2 put the 7 from the gas 0.56 eV (77%) too low, the 5 splittings on the surface 0.29 eV (31%) too low and the 3 recombinations 0.28 eV (22%) too high. In rev-vdW-DF2, 29 differences between them of over 0.2 eV (0.87 on average) were 58% off, and 86% had the right sign. So rev-vdW-DF2 missed our pass mark (0.2 eV and 25%, with differences under 50% off and 85% right in sign). RPBE met it. Trends between faces are barely tested. No measured case had a halogen, a precursor or a large ligand, or was on Mo or a silicide.", "Against 9 binding energies of H, O and small molecules on Ru, Rh and Ir, derived from measurements, the mean absolute error was 0.33 eV (29% of the mean size) in rev-vdW-DF2, 0.49 (43%) in r²SCAN+rVV10, 0.33 (29%) in optB88-vdW and 0.29 (25%) in RPBE. In rev-vdW-DF2, all of them were too strong. RPBE's error is mostly that of NH₃ and two alkanes, which it binds too weakly or not at all. In rev-vdW-DF2, 7 differences between them of over 0.2 eV (0.61 on average) were 25% off, and 100% had the right sign. So rev-vdW-DF2 missed our pass mark (0.2 eV and 25%, with differences under 50% off and 85% right in sign). Trends between faces are barely tested. No measured case had a halogen, a precursor or a large ligand, or was on Mo or a compound."], "this_network": {"fragments": 25, "steps": {"with a saddle": 29, "with no saddle on their lowest proposed path": 3, "with an estimated top": 2, "dropped, since a fragment of theirs falls apart by itself": 4, "left out for want of a value": 1}, "layers": 4, "left_out": ["MoCl* + H* → Mo* + HCl*"]}, "how_steps_are_given": "Each functional's list is the reaction energy and the barrier (electronic, in eV), and log10 of the rate constant per second at 200, 300 and 400 °C. All are for the bare face, and count from reactants that lie apart, so crowding changes them. A rate is the constant times each reactant's coverage, and a landing's is for one site at its dose's pressure. The bonds and the prefactor are rev-vdW-DF2's, and the prefactor goes with the electronic barrier at 300 °C. The lists of fastest steps rank only scissions, chosen transfers and desorption, and not additions or most other reverse steps, which may be faster.", "cycle": {"simulation": "rev-vdW-DF2's at 400 °C", "outcome": "no growth of Mo, with solid MoO2 favoured", "route": "A closed route for one unit of film, which doesn't run at any useful rate. It's pieced together from the commonest steps in any of that simulation's cycles, with a preference for taking up a co-reactant and for ordinary by-products. On balance this route takes up no O2.", "net": {"reaction": "MoOCl4(g) + 2 H2(g) → Mo(s) + 1/2 O2(g) + 4 HCl(g)", "electronic energy, and free energy at 200, 300 and 400 °C with each gas at 1 bar, in eV": {"rev-vdW-DF2": [3.22, 2.14, 1.91, 1.69], "r²SCAN+rVV10": [3.17, 2.09, 1.86, 1.64], "optB88-vdW": [3.54, 2.46, 2.23, 2.01], "RPBE": [3.04, 1.96, 1.73, 1.52]}, "agreement": "The functionals agree on the sign at 300 °C, where they differ by up to 0.50 eV, or 26% of its mean size.", "by_other_methods": {"about": "Enthalpy at 298 K, partly from measurement. The gases and the solid's free atoms are in each method, in Gaussians, with rev-vdW-DF2's vibrations. The atoms condense by their elements' measured enthalpies of sublimation (CRC Handbook, 2000), and a compound forms from its elements in rev-vdW-DF2. It has no spin–orbit coupling, whose lowering of a heavy atom would put deposition further downhill. No rate or simulation uses it. Against the tabulated enthalpies of 12 reductions of gaseous halides and oxides by H₂, the mean absolute error was 0.46 eV (20% of the mean size) in ωB97M-V, 0.55 (23%) in ωB97M(2) and 0.35 (15%) in CCSD(T). So ωB97M-V missed our pass mark (0.5 eV and 15%). On the 26 reactions by which the slabs' methods were checked, the mean absolute error was 0.72 eV (21% of the mean size) in ωB97M-V, 0.85 (25%) in ωB97M(2) and 0.32 (9.4%) in CCSD(T). On the 3 that burn ligands, the mean absolute error was 1.68 eV (2.7% of the mean size) in ωB97M-V, 1.68 (2.7%) in ωB97M(2) and 0.32 (2.1%) in CCSD(T) (on the 1 that gave a value). No scored case had Rh or Ir.", "enthalpy_at_25_°C_eV": {"CCSD(T)": 1.63, "ωB97M-V": 1.2, "ωB97M(2)": 2.05}}}, "doses": [{"dose": "MoOCl4", "sum": "MoOCl4(g) + 4 H* → Mo(s) + 4 HCl(g) + O*", "steps": [{"step": "MoOCl4(g) → MoOCl4*", "rev-vdW-DF2": [-6.07, 0.0, 3.7, 3.7, 3.6], "r²SCAN+rVV10": [-6.79, 0.0, 3.7, 3.7, 3.6], "optB88-vdW": [-5.98, 0.0, 3.7, 3.7, 3.6], "RPBE": [-3.88, 0.0, 3.7, 3.7, 3.6]}, {"step": "MoOCl4* → MoCl4* + O*", "note": "In DFT further bonds parted beyond its top.", "rev-vdW-DF2": [-1.16, 0.16, 10.8, 11.0, 11.2], "r²SCAN+rVV10": [-1.18, 0.18, 10.5, 10.8, 11.0], "optB88-vdW": [-1.22, 0.12, 11.1, 11.4, 11.5], "RPBE": [-1.12, 0.12, 11.1, 11.3, 11.5], "bonds_at_the_saddle": "Mo–O 2.56 Å", "log10_prefactor": 12.4}, {"step": "MoCl4* → MoCl2* + 2 Cl*, with no saddle by assumption", "note": "Many starts of MoCl4* fell apart as they relaxed on the learned potential PET-MAD, so the simulation lets it split and rejoin with no saddle, beside any path that has one. DFT didn't test that.", "reaction_energy_eV": {"rev-vdW-DF2": -0.99, "r²SCAN+rVV10": -0.95, "optB88-vdW": -0.99, "RPBE": -1.17}}, {"step": "MoCl2* → MoCl* + Cl*", "rev-vdW-DF2": [0.04, 0.38, 8.8, 9.5, 10.0], "r²SCAN+rVV10": [-0.01, 0.35, 9.1, 9.8, 10.2], "optB88-vdW": [0.06, 0.4, 8.6, 9.3, 9.9], "RPBE": [0.11, 0.49, 7.7, 8.6, 9.2], "bonds_at_the_saddle": "Mo–Cl 2.88 Å", "log10_prefactor": 12.8}, {"step": "MoCl* → Mo* + Cl*", "rev-vdW-DF2": [-0.3, 0.09, 11.7, 11.9, 12.0], "r²SCAN+rVV10": [-0.32, 0.08, 11.8, 12.0, 12.1], "optB88-vdW": [-0.28, 0.09, 11.7, 11.9, 12.0], "RPBE": [-0.19, 0.14, 11.2, 11.5, 11.6], "bonds_at_the_saddle": "Mo–Cl 2.72 Å", "log10_prefactor": 12.7}, {"step": "Mo* → Mo(s)", "reaction_energy_eV": {"rev-vdW-DF2": -1.12, "r²SCAN+rVV10": -1.18, "optB88-vdW": -1.03, "RPBE": -0.99}}, {"step": "H* + O* → OH*", "times": "4", "rev-vdW-DF2": [1.12, 1.76, -4.9, -1.6, 0.7], "r²SCAN+rVV10": [1.17, 1.86, -5.9, -2.5, 0.0], "optB88-vdW": [1.12, 1.82, -5.4, -2.1, 0.3], "RPBE": [1.11, 1.74, -4.6, -1.4, 0.8], "bonds_at_the_saddle": "O–H 1.16 Å", "log10_prefactor": 13.9}, {"step": "Cl* + OH* → HCl* + O*", "times": "4", "note": "Its lowest proposed path had no saddle. Any further barrier is the height of a pose on that path over the lowest one.", "rev-vdW-DF2": [1.37, 1.37, 1.0, 3.4, 5.0], "r²SCAN+rVV10": [1.51, 1.51, -0.5, 2.2, 4.0], "optB88-vdW": [1.35, 1.35, 1.2, 3.6, 5.2], "RPBE": [1.16, 1.16, 2.9, 4.9, 6.3], "log10_prefactor": 15.4}, {"step": "HCl* → HCl(g)", "times": "4", "rev-vdW-DF2": [0.36, 0.36, 10.5, 11.1, 11.4], "r²SCAN+rVV10": [0.43, 0.43, 9.8, 10.4, 10.9], "optB88-vdW": [0.37, 0.37, 10.4, 11.0, 11.3], "RPBE": [-0.06, 0.0, 13.0, 13.1, 13.1], "log10_prefactor": 14.2}]}, {"dose": "O2", "sum": "O* → 1/2 O2(g)", "steps": [{"step": "2 O* → O2*, with no saddle by assumption", "times": "1/2", "note": "Many starts of O2* fell apart as they relaxed on the learned potential PET-MAD, so the simulation lets it split and rejoin with no saddle, beside any path that has one. DFT didn't test that.", "reaction_energy_eV": {"rev-vdW-DF2": 6.85, "r²SCAN+rVV10": 7.38, "optB88-vdW": 6.89, "RPBE": 6.29}}, {"step": "O2* → O2(g)", "times": "1/2", "rev-vdW-DF2": [1.65, 1.65, -1.2, 1.7, 3.7], "r²SCAN+rVV10": [1.42, 1.42, 1.2, 3.7, 5.4], "optB88-vdW": [1.7, 1.7, -1.8, 1.2, 3.3], "RPBE": [1.24, 1.24, 3.1, 5.3, 6.8], "log10_prefactor": 16.2}]}, {"dose": "H2", "sum": "2 H2(g) → 4 H*", "steps": [{"step": "H2(g) → H2*", "times": "2", "rev-vdW-DF2": [-0.4, 0.0, 5.8, 5.7, 5.7], "r²SCAN+rVV10": [-0.49, 0.0, 5.8, 5.7, 5.7], "optB88-vdW": [-0.35, 0.0, 5.8, 5.7, 5.7], "RPBE": [-0.21, 0.0, 5.8, 5.7, 5.7]}, {"step": "H2* → 2 H*, with no saddle by assumption", "times": "2", "note": "Many starts of H2* fell apart as they relaxed on the learned potential PET-MAD, so the simulation lets it split and rejoin with no saddle, beside any path that has one. DFT didn't test that.", "reaction_energy_eV": {"rev-vdW-DF2": -1.01, "r²SCAN+rVV10": -1.13, "optB88-vdW": -0.99, "RPBE": -0.95}}]}]}, "competing_reactions": {"fastest_steps_of_each_reactant_and_ligand": {"MoOCl4*": [{"step": "MoOCl4* → MoOCl2* + 2 Cl*, with no saddle by assumption", "note": "Many starts of MoOCl4* fell apart as they relaxed on the learned potential PET-MAD, so the simulation lets it split and rejoin with no saddle, beside any path that has one. DFT didn't test that.", "reaction_energy_eV": {"rev-vdW-DF2": -1.42, "r²SCAN+rVV10": -1.4, "optB88-vdW": -1.46, "RPBE": -1.45}}, {"step": "MoOCl4* → MoOCl3* + Cl*", "rev-vdW-DF2": [-1.06, 0.0, 12.2, 12.2, 12.2], "r²SCAN+rVV10": [-1.11, 0.0, 12.3, 12.3, 12.3], "optB88-vdW": [-1.06, 0.0, 12.3, 12.3, 12.3], "RPBE": [-0.89, 0.0, 12.3, 12.3, 12.3], "bonds_at_the_saddle": "Mo–Cl 2.58 Å", "log10_prefactor": 12.3}, {"step": "MoOCl4* → MoCl4* + O*", "values": "as above"}, {"step": "MoOCl4* → MoOCl4(g)", "rev-vdW-DF2": [6.07, 6.07, -46.6, -35.5, -27.7], "r²SCAN+rVV10": [6.79, 6.79, -54.3, -41.8, -33.1], "optB88-vdW": [5.98, 5.98, -45.6, -34.7, -27.0], "RPBE": [3.88, 3.88, -23.3, -16.2, -11.3], "log10_prefactor": 17.9}], "O2*": [{"step": "O2* → 2 O*", "rev-vdW-DF2": [-6.85, 0.08, 11.6, 11.7, 11.8], "r²SCAN+rVV10": [-7.38, 0.05, 11.9, 12.0, 12.1], "optB88-vdW": [-6.89, 0.08, 11.6, 11.8, 11.9], "RPBE": [-6.29, 0.14, 11.0, 11.2, 11.4], "bonds_at_the_saddle": "O–O 1.30 Å", "log10_prefactor": 12.4}, {"step": "O2* → O2(g)", "values": "as above"}], "H2*": [{"step": "H2* → 2 H*", "rev-vdW-DF2": [-1.01, 0.07, 12.9, 12.9, 13.0], "r²SCAN+rVV10": [-1.13, 0.05, 13.0, 13.1, 13.1], "optB88-vdW": [-0.99, 0.09, 12.7, 12.8, 12.8], "RPBE": [-0.95, 0.07, 12.9, 12.9, 12.9], "bonds_at_the_saddle": "H–H 1.02 Å", "log10_prefactor": 13.5}, {"step": "H2* → H2(g)", "rev-vdW-DF2": [0.4, 0.4, 10.5, 11.1, 11.6], "r²SCAN+rVV10": [0.49, 0.49, 9.5, 10.3, 10.9], "optB88-vdW": [0.35, 0.35, 11.0, 11.6, 11.9], "RPBE": [0.21, 0.21, 12.6, 12.8, 13.0], "log10_prefactor": 14.7}]}, "the_precursor_alone": {"about": "One dose and purge of the precursor on the clean face at 400 °C, in rev-vdW-DF2's simulation.", "gases_given_off_less_taken_up_per_nm2": {"MoOCl4(g)": -16, "MoCl4(g)": 13, "Cl2(g)": 4.3, "MoOCl3(g)": 1.4, "MoO2Cl2(g)": 0.037}, "left_on_each_nm2": {"O*": 14}, "doubt": "For its gases to leave at 400 °C, the model's crowding has to weaken their binding: MoCl4's by at least 3.1 eV, Cl2's by at least 3.7 eV and MoOCl3's by at least 2.6 eV. On a real face they may stay, or react in another way.", "one_of_its_routes": "MoOCl4(g) → MoCl4(g) + O*", "steps": [{"step": "MoOCl4(g) → MoOCl4*", "values": "as above"}, {"step": "MoOCl4* → MoCl4* + O*", "values": "as above"}, {"step": "MoCl4* → MoCl4(g)", "rev-vdW-DF2": [5.74, 5.74, -42.1, -31.6, -24.3], "r²SCAN+rVV10": [5.91, 5.91, -43.9, -33.1, -25.5], "optB88-vdW": [5.64, 5.64, -41.0, -30.7, -23.5], "RPBE": [3.59, 3.59, -19.2, -12.7, -8.2], "log10_prefactor": 18.9}]}, "by_thermodynamics": {"about": "Each reactant's most favourable overall reaction by itself or with the film, whatever its rate, among the calculated solids and this network's gases, by rev-vdW-DF2's free energy at 300 °C.", "MoOCl4": {"reaction": "3/2 Mo(s) + MoOCl4(g) → 2 MoCl2(s) + 1/2 MoO2(s)", "electronic energy, and free energy at 200, 300 and 400 °C with each gas at 1 bar, in eV": {"rev-vdW-DF2": [-2.94, -1.76, -1.53, -1.3], "r²SCAN+rVV10": [-3.42, -2.24, -2.01, -1.78], "optB88-vdW": [-3.24, -2.06, -1.83, -1.6], "RPBE": [-1.34, -0.16, 0.08, 0.31]}, "agreement": "The functionals disagree on the sign at 300 °C, where they differ by up to 2.09 eV, or 153% of its mean size."}, "O2": {"reaction": "Mo(s) + O2(g) → MoO2(s)", "electronic energy, and free energy at 200, 300 and 400 °C with each gas at 1 bar, in eV": {"rev-vdW-DF2": [-6.27, -5.32, -5.13, -4.94], "r²SCAN+rVV10": [-6.48, -5.53, -5.34, -5.15], "optB88-vdW": [-6.56, -5.61, -5.42, -5.23], "RPBE": [-5.19, -4.23, -4.04, -3.86]}, "agreement": "The functionals agree on the sign at 300 °C, where they differ by up to 1.38 eV, or 28% of its mean size."}, "H2": "none"}, "decomposition_in_the_gas": {"method": "Single points in Gaussian bases in our DFT code, on PBE0-D3(BJ) structures, for the single steps that a search with the learned potential OrbMol-v2 found likeliest. Saddles have transition-state theory's rates, and bonds that break without one a ceiling, from rejoining at every collision. The rates are for 10 Pa of the vapour in 100 Pa of N2, and are forward ones alone, so less is lost where the products rejoin. Surfaces, chains and routes of several steps aren't counted, and can be far faster. Against 5 measured rates of silanes' and aluminium alkyls' eliminations at high pressure, the rates were off by a mean factor of 18.1 in ωB97M-V, 19.8 in PBE0-D3(BJ) and 86.0 in r²SCAN-D4. As free-energy barriers, in ωB97M-V, 8 differences between them of over 0.2 eV (0.68 on average) were 29% off, and 100% had the right sign. So ωB97M-V missed our pass mark (tenfold, with differences under 50% off and 85% right in sign). No transition metal's rate was checked, nor the slowing at low pressure. These rates aren't in the simulation.", "MoOCl4": {"fastest_at_400_°C": "MoOCl4 → MoOCl3 + Cl", "log10 of a ceiling on the calculated channels' forward rate per second at 200, 300 and 400 °C": {"ωB97M-V": [-3.8, -0.9, 1.0], "PBE0-D3(BJ)": [-5.6, -2.3, -0.1], "r²SCAN-D4": [-8.2, -4.3, -1.8], "ωB97M(2)": [-5.7, -2.4, -0.2], "CCSD(T)": [-4.7, -1.6, 0.4]}}, "O2": {"fastest_at_400_°C": "O2 → 2 O", "log10 of a ceiling on the calculated channels' forward rate per second at 200, 300 and 400 °C": {"ωB97M-V": [-48.3, -38.7, -32.0], "PBE0-D3(BJ)": [-49.1, -39.4, -32.5], "r²SCAN-D4": [-51.4, -41.2, -34.1], "ωB97M(2)": [-47.9, -38.4, -31.7], "CCSD(T)": [-45.8, -36.6, -30.2]}}, "H2": {"fastest_at_400_°C": "H2 → 2 H", "log10 of a ceiling on the calculated channels' forward rate per second at 200, 300 and 400 °C": {"ωB97M-V": [-39.8, -31.6, -25.8], "PBE0-D3(BJ)": [-38.0, -30.1, -24.5], "r²SCAN-D4": [-39.4, -31.3, -25.6], "ωB97M(2)": [-39.8, -31.6, -25.8], "CCSD(T)": [-40.2, -31.9, -26.1]}}}}, "simulated_growth": {"about": "Simulated every 25 °C. Growth is the metal's atoms a nm² in the last cycle, and counts from 0.15. It's unlimited, as in chemical vapour deposition, if it's over 30 or if a dose of the precursor by itself still deposits over a quarter as much after 200 to 1,900 s of it, on the shared steps, which lack any traps or routes that this cycle's add. That deposit may then still be changing, by tenfold or more. What one reactant deposits otherwise is named at about that share, and etching is a net loss of the metal. Such rates assume an endless supply of gas. Self-limited growth needn't be saturated, since the cycle may clear the residues that stop a reactant by itself. A window is where growth is self-limited, the metal's share of the deposit is within 9 at.% of the film's, the precursor doesn't go on depositing with its residues, and no foreign solid is named. One is named only if it's favoured at the end of every dose (in unlimited growth, of the precursor's), among the elements and the incomplete set of compounds, nearly all binary, that were calculated. The face also has to hold over one atom a nm² of each of its foreign elements, even if only in whole ligands, so a solid may be favoured within a window too. Of several, the one that gains most for each of its atoms is named, though another may be more stable. All four functionals put every checked deposition from a halide, a carbonyl or RuO4 too far uphill, by about half of its enthalpy's mean size, so a lack of growth, or etching, may be false even where they agree.", "doubt": "Near or below the simulated amounts of O*, DFT's layers rebuild the face or react, so their saturation is unsure, and a real face may go on reacting.", "rev-vdW-DF2": {"outcomes": {"50 to 425 °C": "no growth of Mo, with solid MoO2 favoured", "450 to 650 °C": "no growth of Mo"}, "°C": [100, 150, 200, 250, 300, 350, 400], "Mo in a cycle": [0, 0, 0, 0, 0, 0, 0], "Mo from the precursor alone": [0, 0, 0, 0, 0, 0, 0], "at_400_°C_where_the_cycles_give_no_growth": {"left_on_each_nm2": {"O*": 14}}}, "r²SCAN+rVV10": {"outcomes": {"50 to 425 °C": "no growth of Mo, with solid MoO2 favoured", "450 to 650 °C": "no growth of Mo"}, "°C": [100, 150, 200, 250, 300, 350, 400], "Mo in a cycle": [0, 0, 0, 0, 0, 0, 0], "Mo from the precursor alone": [0, 0, 0, 0, 0, 0, 0], "at_400_°C_where_the_cycles_give_no_growth": {"left_on_each_nm2": {"O*": 14}}}, "optB88-vdW": {"outcomes": {"50 to 500 °C": "no growth of Mo, with solid MoO2 favoured", "525 to 650 °C": "no growth of Mo"}, "°C": [100, 150, 200, 250, 300, 350, 400], "Mo in a cycle": [0, 0, 0, 0, 0, 0, 0], "Mo from the precursor alone": [0, 0, 0, 0, 0, 0, 0], "at_400_°C_where_the_cycles_give_no_growth": {"left_on_each_nm2": {"O*": 14}}}, "RPBE": {"outcomes": {"50 to 375 °C": "no growth of Mo, with solid Mo4O11 favoured", "400 to 650 °C": "no growth of Mo"}, "°C": [100, 150, 200, 250, 300, 350, 400], "Mo in a cycle": [0, 0, 0, 0, 0, 0, 0], "Mo from the precursor alone": [0, 0, 0, 0, 0, 0, 0], "at_400_°C_where_the_cycles_give_no_growth": {"left_on_each_nm2": {"O*": 14}}}, "rev-vdW-DF2, if every adsorbate crowds every other": {"50 to 650 °C": "no growth of Mo, with solid MoO2 favoured"}, "rev-vdW-DF2, if a metal atom can join or leave the film with one halogen, as at a kink": {"50 to 425 °C": "no growth of Mo, with solid MoO2 favoured", "450 to 650 °C": "no growth of Mo"}}, "one_simulated_cycle": {"about": "Cycle 3 of rev-vdW-DF2's simulation at 400 °C, on each nm². Only the largest amounts are given.", "doses": [{"dose": "MoOCl4", "gases_given_off_less_taken_up": {"MoOCl4(g)": -0.03, "MoCl4(g)": 0.029}, "left_after_its_purge": {"O*": 14}}, {"dose": "O2", "gases_given_off_less_taken_up": {"O2(g)": -0.54}, "left_after_its_purge": {"O*": 15}}, {"dose": "H2", "gases_given_off_less_taken_up": {"H2(g)": -1.1, "H2O(g)": 1.1}, "left_after_its_purge": {"O*": 14}}]}, "simulated_window_up_to_400_°C": {"rev-vdW-DF2": "none", "r²SCAN+rVV10": "none", "optB88-vdW": "none", "RPBE": "none", "agreement": "No functional has one.", "rev-vdW-DF2, if every adsorbate crowds every other": "none", "rev-vdW-DF2, if the steps whose tops weren't found have no barrier": "none", "rev-vdW-DF2, if a metal atom can join or leave the film with one halogen, as at a kink": "none"}}